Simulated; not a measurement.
{"formula": "C13H12BF2N3", "space_group": "P-1", "property": "effective masses", "method": {"name": "r²SCAN+rVV10 without spin–orbit coupling or phonons, as the bare bands' conductivity masses, averaged over each edge's carriers at 300 K", "program": "The DFT code and BoltzTraP2 26.3.1"}, "notes": ["A carrier's mass is the harmonic mean over directions.", "The distance to the next band is the least at one k-point, among the states within 0.1 eV of the edge.", "Values are capped at 50 mₑ. A heavier mass is only rough, and the interpolation's noise can make it far too light.", "Coordinates of k are in the reciprocal axes of the conventional cell."], "caution": "The crystal's structure or ground state is in some doubt; see the notes after the results.", "values": {"electron_mass_mₑ": 5.3, "electron_masses_by_direction_mₑ": {"at 12° from [110]": 2.5, "at 18° from [1−10]": 8.8, "at 5° from the normal to the ab plane": 17}, "electron_density_of_states_mass_mₑ": 5.4, "effective_density_of_conduction_states_at_300_K_per_cm3": 3.1e+20, "conduction_bottom_at": "zone-boundary point k = (0, 0.5, 0)", "distance_to_the_next_conduction_band_eV": 0.1, "hole_mass_mₑ": 5.3, "hole_masses_by_direction_mₑ": {"at 4° from a": 2.0, "at 10° from [01−1]": 24, "at 8° from [1−1−1]": "over 50"}, "hole_density_of_states_mass_mₑ": 6.8, "effective_density_of_valence_states_at_300_K_per_cm3": 4.4e+20, "valence_top_at": "zone-boundary point k = (0.5, 0.5, 0)", "distance_to_the_next_valence_band_eV": 0.03}, "structure": {"cell": {"a": 7.326, "b": 8.293, "c": 10.753, "alpha": 69.72, "beta": 72.85, "gamma": 70.34}, "sites": [["C", "2i", 0.0289, 0.4797, 0.1982], ["C", "2i", 0.0368, 0.4506, 0.6911], ["C", "2i", 0.068, 0.6279, 0.8172], ["C", "2i", 0.2, 0.4928, 0.594], ["C", "2i", 0.2056, 0.1079, 0.458], ["C", "2i", 0.2349, 0.6683, 0.7206], ["C", "2i", 0.298, 0.6006, 0.6079], ["C", "2i", 0.3001, 0.1166, 0.9041], ["C", "2i", 0.3445, 0.8826, 0.273], ["C", "2i", 0.3946, 0.1086, 0.3551], ["C", "2i", 0.4053, 0.2274, 0.9016], ["C", "2i", 0.4136, 0.7724, 0.1889], ["C", "2i", 0.4563, 0.9933, 0.268], ["H", "2i", 0.0371, 0.6359, 0.3195], ["H", "2i", 0.0165, 0.6776, 0.9055], ["H", "2i", 0.0771, 0.1654, 0.4099], ["H", "2i", 0.1552, 0.5122, 0.1213], ["H", "2i", 0.1596, 0.1073, 0.9723], ["H", "2i", 0.1933, 0.1858, 0.5247], ["H", "2i", 0.2012, 0.9729, 0.5195], ["H", "2i", 0.2033, 0.886, 0.3423], ["H", "2i", 0.2521, 0.4421, 0.5058], ["H", "2i", 0.327, 0.688, 0.1913], ["H", "2i", 0.3473, 0.3119, 0.9691], ["H", "2i", 0.4235, 0.6345, 0.5317], ["B", "2i", 0.2372, 0.8846, 0.8397], ["N", "2i", 0.3336, 0.7772, 0.7361], ["N", "2i", 0.3685, 0.0086, 0.8219], ["N", "2i", 0.4953, 0.2133, 0.3521], ["F", "2i", 0.0484, 0.9911, 0.8217], ["F", "2i", 0.224, 0.7741, 0.9726]], "relaxed_in": "r²SCAN+rVV10", "starting_structure": "a measured one from the Crystallography Open Database"}, "ground_state": {"method": "r²SCAN+rVV10", "program": "dft", "energy_above_hull_meV_per_atom": 213, "magnetic_order": "none"}, "notes_on_the_results": {"notes": ["Holes, whose edge lies at the zone-boundary point k = (0.5, 0.5, 0): 1.96 mₑ at 4° from a, 23.8 at 10° from [01−1] and 86 at 8° from [1−1−1], with a harmonic mean of 5.31. Their density-of-states mass, with all bands and valleys, is 6.78 mₑ. At the edge's own wavevector, the next band lies 0.12 eV lower. Among the states within 0.1 eV of the edge, that vertical distance falls to about 0.03 eV.", "The remaining notes are on the crystal's structure and ground state.", "Its volume ends 6% smaller than in the measured structure from which it began. The calculation leaves out thermal and zero-point expansion.", "In our tests on crystals of molecules, so narrow a gap in r²SCAN+rVV10 was typically 25 to 40% narrower than HSE06's, which may itself be too narrow."], "on_the_method": {"known_error": "We have no test on crystals of molecules or on bands as narrow as its electrons' and holes', whose masses depend strongly on the functional, and whose real carriers often hop as small polarons."}}, "run_times": {"this_property": ["r²SCAN+rVV10 single point with band energies, 5 runs (62 atoms, 18 k-points): from 8 s (bands at 1 k-point) to 53 s (bands at 320 k-points) on 16 vCPUs, summing to 2.8 min.", "BoltzTraP2, band interpolation and Boltzmann transport (62 atoms, 4 bands, 303 irreducible k-points): 3 s on 4 vCPUs (AMD EPYC).", "Together these used 44 vCPU-minutes."]}}